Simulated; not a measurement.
{"formula": "Ni3Mn3S8", "space_group": "R-3m", "property": "plasma frequency and Fermi velocity", "method": {"name": "r²SCAN", "program": "The DFT code and BoltzTraP2 26.3.1", "known_error": "In our tests on 28 metals, its plasma frequencies missed the measured ones by 13% in the median and were mostly too high, most of all in the magnets Fe and FeSn, at 1.7 and 2.6 times the measured."}, "notes": ["BoltzTraP2 interpolated the bands from 288 irreducible k-points. The sums over the Fermi surface are at 300 K, without spin–orbit coupling. The plasma frequency is Drude's, unscreened. All electrons are taken to have one mean free path λ, which isn't calculated. Correlations that make electrons heavier are left out.", "These are the figures of the magnetic order that is given, and can change much with that order.", "The remaining notes are on the crystal's structure and ground state.", "Without a U, r²SCAN can turn an insulating sulfide or selenide with moments into a metal, as r²SCAN did GaV₄S₈ in our tests, though most such metals had no gap in HSE06 either.", "r²SCAN can give a metal moments that are too large, or that the real one lacks, and can choose the wrong order."], "structure": {"cell": {"a": 6.821, "c": 16.761}, "sites": [["Ni", "3a", 0, 0, 0], ["Ni", "6c", 0, 0, 0.3759], ["Mn", "9d", 0.5, 0, 0.5], ["S", "6c", 0, 0, 0.2458], ["S", "18h", 0.1582, 0.8418, 0.084]], "relaxed_in": "r²SCAN", "starting_structure": "a calculated one from the Alexandria database"}, "values": {"plasma_frequency_eV": 2.48, "rms_fermi_velocity_1e5_m_per_s": 3.04, "resistivity_times_mean_free_path_1e-16_ohm_m2": 27.1, "lowest_plasma_frequency_eV": 2.42, "highest_plasma_frequency_eV": 2.5, "resistivity_times_mean_free_path_along_best_axis_1e-16_ohm_m2": 26.7, "resistivity_times_mean_free_path_along_worst_axis_1e-16_ohm_m2": 27.8, "spin_polarisation_of_current_percent": 52}, "ground_state": {"method": "r²SCAN", "program": "dft", "energy_above_hull_meV_per_atom": 20, "magnetic_order": "ferrimagnetic"}, "notes_on_the_results": {"notes": ["The plasma frequency is 2.50 eV in the ab plane and 2.42 along c, with a root mean square of 2.48.", "The resistivity times λ is 26.7 × 10⁻¹⁶ Ω m² in the ab plane and 27.8 along c, with a harmonic mean of 27.1.", "The mean plasma frequency is 2.16 eV for the majority spin and 1.21 eV for the minority spin, which add in squares. In these sums the two spins have 0.23 and 0.18 states per eV and atom, with root-mean-square velocities of 3.56 and 2.22 × 10⁵ m/s. With one relaxation time, the current's spin polarisation is 52%, in favour of the majority spin."]}, "run_times": {"this_property": ["r²SCAN single point with band energies, 5 runs (14 atoms, 432 k-points, spin-polarised): from 20 s (bands at 44 k-points) to 53 s (bands at 320 k-points) on 16 vCPUs (AMD EPYC), summing to 3.2 min.", "BoltzTraP2, band interpolation and Boltzmann transport, 3 runs (14 atoms): from 5 s (13 bands, 44 irreducible k-points) to 6 s (14 bands, 288 irreducible k-points) on 4 vCPUs (AMD EPYC), summing to 16 s.", "Together these used 53 vCPU-minutes."]}}